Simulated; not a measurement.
{"formula": "ScRhF6", "space_group": "R-3", "property": "point defect", "of": {"defect": "interstitial F"}, "method": {"name": "r²SCAN supercell at one k-point, searched from several starting structures in PBEsol, corrected for its size, and set against HSE06's band edges", "program": "VASP 6.6.1, with our DFT code for the band edges and the permittivity, and pydefect 0.10.1 for the correction", "known_error": "This sort of defect wasn't checked systematically, but donors' levels deeper than 0.1 eV were 0.4 eV from measured ones on average, and anion vacancies' 0.6 eV; formation energies were 0.5 eV off for Schottky and Frenkel pairs, nearly all in halides, and a like calculation of neutral oxygen vacancies was 0.8 eV off."}, "notes": ["Charges from +1 to −1 were calculated, in a supercell of 64 atoms whose images lie 10.2 Å apart. There, at one k-point, VASP relaxed eight defect structures with PBEsol, and then, with r²SCAN, the best at each charge that the defect held. A relaxation stops, often at its first step in the second functional, once it is predicted to gain under 4 meV more in the first or 8 meV in the second, and that gain is counted. One that runs out of steps may have up to 50 meV left. The size correction (after Kumagai and Oba) uses a static permittivity of 6.0 to 6.7 by axis.", "Only a few of its possible places were calculated, so a lower one may have been missed. Only the nearest neighbours are listed, so longer bonds may be left out.", "The remaining notes are on the crystal's structure and ground state.", "In our tests on compounds of Rh, Ir, Pd, Pt or Au with oxygen or a halogen, the gap in r²SCAN was typically 30 to 50% narrower than HSE06's, which may itself be too wide."], "caution": "Some of these results are doubtful; see the notes after them.", "structure": {"cell": {"a": 5.121, "c": 13.945}, "sites": [["Sc", "3a", 0, 0, 0], ["Rh", "3b", 0, 0, 0.5], ["F", "18f", 0.0053, 0.3712, 0.2494]], "relaxed_in": "r²SCAN", "starting_structure": "a calculated one, made by putting other elements into a structure from the Materials Project or the Crystallography Open Database and relaxing it with the learned potential PET-OMat"}, "values": {"stable_charges": null, "transition_levels": null, "formation_energy_with_fermi_level_at_valence_band_top_eV": null, "formation_energy_with_fermi_level_in_mid_gap_eV": null}, "ground_state": {"method": "r²SCAN", "program": "our DFT code", "energy_above_hull_meV_per_atom": 22, "magnetic_order": "none"}, "notes_on_the_results": {"notes": ["The band edges are HSE06's, by our DFT code, 4.3 eV apart. Aligned by the mean electrostatic potential, HSE06's valence-band top lies 1.22 eV below r²SCAN's, and its conduction-band bottom 0.75 eV above r²SCAN's, whose gap is 2.35 eV with the supercell's settings. Unless it is said below, a deep level stays put while those edges move, so its depth changes by that edge's shift.", "The defect's levels aren't settled, since at a charge of +1 a run didn't finish or didn't settle.", "The study goes on without counting those runs of the defect, so none of the numbers below is settled. That leaves no calculated state at a charge of +1, though one there may be stable. It may lie far lower, so any formation energy below may be far too high, and any charge beyond those that were calculated is a guess. As the Fermi level rises through the gap, the defect's charge goes from 0 to −1. (0/−1) lies 1.90 eV above the valence-band top and 2.43 eV below the conduction-band bottom: its hole traps itself on a single Rh (one with 6 F neighbours). That comes from the closed shell's own orbital, counted from the band edge, which avoids the self-interaction that spreads such a carrier. This level moves with that edge, so HSE06's shift is no part of its depth.", "At a charge of −1, it has 2 Sc at 2.14 to 2.18 Å and 5 F at 2.34 to 2.57 Å, and 2 F atoms have moved 0.8 to 0.9 Å away from it. At a charge of 0 the defect has the trapped hole. 75% of its orbital is on one Rh, with 17% in all on two F nearby. The Rh's 6 bonds to F, of 1.97 to 2.01 Å, shorten by between 0.02 and 0.10 Å.", "Formation energy, not settled: 0.64 eV with the Fermi level in mid-gap (0.90 eV at the valence-band top and −1.53 eV at the conduction-band bottom), under the conditions of growth that favour the defect most, with a chemical potential, counted from the element at 0 K, of −1.09 eV for F, in equilibrium with F₂ gas at 1000 K and 1 bar. Under the conditions that favour it least, it costs 1.32 eV more. Where the energy is below zero, the defect would form until it had moved the Fermi level. These energies put the crystal 22 meV per atom above its competing phases, which is within the functional's error, so the chemical potentials are those at which those phases coexist.", "At a charge of 0 the defect can capture an electron from the conduction-band bottom, which frees 2.43 eV. Its luminescence isn't settled, since its levels aren't, so these numbers are only for information. The atoms then move, by 1.9 amu^½ Å in mass-weighted distance, and give 1.00 eV to phonons, so the emission peaks at 1.43 eV. Of that relaxation, 0.35 eV is the correction for the cell's size, mostly for the ions' polarisation beyond it. The motion and its forces are only those within the cell. By the forces that set off that motion, the phonons' mean energy is 69 meV, and so the Huang–Rhys factor is 14. That makes the band 0.62 eV wide at half its height in the cold, and 0.66 eV at 300 K. The two states' parabolas cross 0.51 eV up, which is the classical barrier to capture without light. Any error in HSE06's gap passes into these energies.", "At a charge of +1 at least one starting structure didn't settle, or rearranged the whole cell, and is left out."]}, "run_times": {"this_property": ["Our DFT code, r²SCAN single point (8 atoms, 98 k-points): 6 s on 4 vCPUs (Intel Xeon).", "Our DFT code, HSE06 single point with band energies (8 atoms, 98 k-points, bands at 3 k-points): 28 s on 16 vCPUs (Intel Xeon).", "Our DFT code, r²SCAN single point with band energies (8 atoms, 6×6×6 k-mesh, bands at 4 k-points): 6 s on 4 vCPUs (Intel Xeon).", "Our DFT code, r²SCAN DFPT Γ-point phonons, permittivity and Born charges with their ground state (8 atoms, 162 k-points, 648-point k-mesh for the field's response in a reduced basis): 2.9 min on 16 vCPUs (Intel Xeon).", "pydefect, finite-size charge corrections, 15 runs: 2 to 3 s each on 4 vCPUs (AMD EPYC), summing to 33 s.", "Its runs, timed or not, include those on the perfect crystal, and any on an element, but not those behind its hull of competing phases."]}}